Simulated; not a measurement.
{"formula": "Mg3Pd2Si", "space_group": "C2/m", "property": "relaxed structure and formation energy", "method": {"name": "r²SCAN", "program": "dft", "known_error": "On alloys and other crystals with few anions or none in our tests, it missed measured formation enthalpies by 0.05 eV per atom and volumes by 1.5% on average. Its competing phases and elements may have used any of our builds. Put on one zero, their energies agreed within 0.13 meV per atom in nine of ten, but about one magnetic run in fifty ended in another state."}, "notes": ["The hull is built from a list of measured and predicted phases of these elements, in the same method. Most of those were relaxed by a learned potential and then loosely by DFT, which in a few left the potential's cell as it was.", "In our tests the cohesive energies of 22 transition metals missed by 0.4 eV per atom on average, and a compound carries its elements' errors in proportion.", "The states at the Fermi level are averaged over about 0.1 eV.", "A label such as Mg1 counts that element's sites, in the structure's order.", "The formation energy is relative to hcp Mg, fcc Pd (ferromagnetic in r²SCAN, unlike the real metal; the moments lower that metal by about 10 meV per Pd atom) and diamond Si.", "Our list of phases has no other structure of this formula, so none was compared."], "values": {"formation_energy_eV_per_atom": -0.451, "energy_above_hull_meV_per_atom": 110, "cohesive_energy_eV_per_atom": 3.45, "band_gap_eV": 0.0, "states_at_fermi_level_per_eV_per_atom": 0.3, "unenhanced_sommerfeld_coefficient_mJ_per_K2_per_mol_of_atoms": 0.71, "density_g_per_cm3": 4.94, "volume_Å3_per_atom": 17.59, "magnetic_order": "none", "dimensions_of_bonding": 3, "is_polar": false, "nearest_neighbours_Å": {"Pd–Si": 2.42, "Mg–Pd": 2.69}, "neighbours": {"Mg1": "4 Pd at 2.69 Å, 4 Si at 2.77 Å and 4 Mg (2 at 3.11 and 2 at 3.13 Å)", "Mg2": "5 Pd (1 at 2.78, 2 at 2.91 and 2 at 2.93 Å), 8 Mg at 3.11 to 3.55 Å and 2 Si at 3.33 Å", "Pd": "2 Si at 2.42 Å (94° apart) and 7 Mg at 2.69 to 2.93 Å", "Si": "4 Pd at 2.42 Å and 4 Mg at 2.77 Å"}, "shortest_distances_of_other_pairs_Å": {"Pd–Pd": 3.29, "Si–Si": 3.55}, "lowest_mixture_of_other_formulas": [{"formula": "Mg4Pd4Si3", "space_group": "C2/c", "share_of_atoms": 0.55, "formation_energy_eV_per_atom": -0.617, "structure_is_by_analogy": true}, {"formula": "Mg2Pd", "space_group": "Fd-3m", "share_of_atoms": 0.4, "formation_energy_eV_per_atom": -0.528, "structure_is_from": "the Materials Project"}, {"formula": "Mg2Si", "space_group": "Fm-3m", "share_of_atoms": 0.05, "formation_energy_eV_per_atom": -0.204, "structure_is_from": "the Materials Project"}], "energy_above_that_mixture_meV_per_atom": 110}, "structure": {"cell": {"a": 14.37, "b": 4.26, "c": 3.546, "beta": 103.46}, "sites": [["Mg", "2a", 0, 0, 0], ["Mg", "4i", 0.1836, 0, 0.6783], ["Pd", "4i", 0.3822, 0, 0.888], ["Si", "2d", 0, 0.5, 0.5]], "relaxed_in": "r²SCAN", "before_relaxation": {"source": "a calculated one from the Alexandria database", "space_group": "C2/m", "cell": {"a": 14.486, "b": 4.253, "c": 3.57, "beta": 103.12}, "sites": [["Mg", "2a", 0, 0, 0], ["Mg", "4i", 0.1825, 0, 0.6739], ["Pd", "4i", 0.3796, 0, 0.8883], ["Si", "2d", 0, 0.5, 0.5]]}}, "notes_on_the_results": {"notes": ["DFT reaches this structure both by itself and after a learned potential has taken the relaxation's first steps. No distortion of lower symmetry was looked for, except any that an order of spins or orbitals brings, so the crystal may be unstable against one.", "No lower state came from starting with parallel spins."]}, "run_times": {"relaxation_and_ground_state": ["The learned potential PET-MAD, first guess at the structure, which DFT may not use (6 atoms): 9 s on 4 vCPUs (AMD EPYC).", "r²SCAN single point, 5 runs (6 atoms): from 9 s (320 k-points, light settings) to 17 s (320 k-points, spin-polarised, light settings) on 4 vCPUs (Intel Xeon), summing to 70 s.", "r²SCAN relaxation, 2 runs (6 atoms, 9 steps): 11 s (405 k-points) and 24 s (864 k-points) on 16 vCPUs (Intel Xeon).", "r²SCAN relaxation (6 atoms, 128 k-points, 5 steps): 14 s on 4 vCPUs (Intel Xeon).", "r²SCAN single point with band energies (6 atoms, 405 k-points, bands at 603 k-points): 13 s on 16 vCPUs (Intel Xeon).", "Together these used 19 vCPU-minutes."]}}